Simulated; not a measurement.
{"formula": "SrCl2·6H2O", "space_group": "P321", "property": "Raman spectrum", "method": {"name": "harmonic modes at Γ, from force constants by displacements in r²SCAN+rVV10, and Born charges and Raman tensors by perturbation theory in r²SCAN, with Placzek's formula for a powder's areas at 532 nm and 300 K, off resonance", "program": "The DFT code, with our own scripts for the modes, their symmetries and their areas", "known_error": "In our tests on 40 insulators, half of 110 measured Raman lines were met within 1.4%, and nine in ten within 7%; the line of largest area was the one that is measured strongest in 8 of 10 crystals (whose spectra we took from memory), and no efficiency was set against a measured one."}, "notes": ["Strongest means of largest area. Widths aren't calculated, and a narrow line may stand taller.", "Only a few kinds of bond are examined in naming a mode's motion, so it may also stretch others.", "Stability away from Γ wasn't calculated.", "The remaining notes are on the crystal's structure and ground state.", "The gap in r²SCAN+rVV10 is typically 20 to 30% too narrow, by our tests."], "structure": {"cell": {"a": 7.886, "c": 4.013}, "sites": [["Sr", "1a", 0, 0, 0], ["O", "3e", 0.3245, 0, 0], ["O", "3f", 0.7768, 0, 0.5], ["H", "6g", 0.0981, 0.4472, 0.0998], ["H", "6g", 0.1129, 0.7576, 0.5185], ["Cl", "2d", "1/3", "2/3", 0.4273]], "relaxed_in": "r²SCAN+rVV10", "starting_structure": "a measured one from the Crystallography Open Database"}, "values": {"lines_allowed_by_symmetry": 29, "strongest_line_cm-1": 3577, "strongest_line_percent_of_area": 37, "strongest_line_efficiency_1e-9_per_cm_per_sr": 120, "total_efficiency_1e-9_per_cm_per_sr": 320, "lines": [{"frequency_cm-1": 97, "symmetry": "A1", "area_percent_of_strongest": 3, "kinetic_energy_and_motion": "Cl 99%"}, {"frequency_cm-1": 98, "symmetry": "E", "area_percent_of_strongest": 3, "kinetic_energy_and_motion": "O 49%, Cl 30%, Sr 17%"}, {"frequency_cm-1": 120, "symmetry": "E", "area_percent_of_strongest": 3, "kinetic_energy_and_motion": "Cl 48%, O 46%"}, {"frequency_cm-1": 125, "symmetry": "E", "area_percent_of_strongest": 7, "kinetic_energy_and_motion": "Cl 37%, O 34%, Sr 25%"}, {"frequency_cm-1": 180, "symmetry": "E", "area_percent_of_strongest": 4, "kinetic_energy_and_motion": "O 89%; shifts H₂O groups"}, {"frequency_cm-1": 201, "symmetry": "E", "area_percent_of_strongest": 6, "kinetic_energy_and_motion": "O 74%, Cl 16%; shifts H₂O groups"}, {"frequency_cm-1": 232, "symmetry": "E", "area_percent_of_strongest": 3, "kinetic_energy_and_motion": "O 66%, Cl 19%; shifts H₂O groups"}, {"frequency_cm-1": 249, "symmetry": "A1", "area_percent_of_strongest": 2, "kinetic_energy_and_motion": "O 88%; shifts H₂O groups"}, {"frequency_cm-1": 253, "symmetry": "E", "area_percent_of_strongest": 2, "kinetic_energy_and_motion": "O 72%, Cl 16%; shifts H₂O groups"}, {"frequency_cm-1": 272, "symmetry": "A1", "area_percent_of_strongest": "<1", "kinetic_energy_and_motion": "O 89%; shifts H₂O groups"}, {"frequency_cm-1": 289, "symmetry": "E", "area_percent_of_strongest": 3, "kinetic_energy_and_motion": "O 70%, Sr 17%; shifts H₂O groups"}, {"frequency_cm-1": 393, "symmetry": "E", "area_percent_of_strongest": 3, "kinetic_energy_and_motion": "H 96%; turns H₂O groups"}, {"frequency_cm-1": 437, "symmetry": "E", "area_percent_of_strongest": "<1", "kinetic_energy_and_motion": "H 96%; turns H₂O groups"}, {"frequency_cm-1": 470, "symmetry": "A1", "area_percent_of_strongest": 5, "kinetic_energy_and_motion": "H 99%; turns H₂O groups"}, {"frequency_cm-1": 533, "symmetry": "E", "area_percent_of_strongest": 11, "kinetic_energy_and_motion": "H 91%; turns H₂O groups"}, {"frequency_cm-1": 548, "symmetry": "E", "area_percent_of_strongest": 4, "kinetic_energy_and_motion": "H 93%; turns H₂O groups"}, {"frequency_cm-1": 670, "symmetry": "E", "area_percent_of_strongest": 2, "kinetic_energy_and_motion": "H 99%; turns H₂O groups"}, {"frequency_cm-1": 675, "symmetry": "A1", "area_percent_of_strongest": 8, "kinetic_energy_and_motion": "H 100%; turns H₂O groups"}, {"frequency_cm-1": 694, "symmetry": "E", "area_percent_of_strongest": 5, "kinetic_energy_and_motion": "H 95%; turns H₂O groups"}, {"frequency_cm-1": 1610, "symmetry": "A1", "area_percent_of_strongest": 1, "kinetic_energy_and_motion": "H 93%; bends H₂O groups"}, {"frequency_cm-1": 1622, "symmetry": "E", "area_percent_of_strongest": "<1", "kinetic_energy_and_motion": "H 93%; bends H₂O groups"}, {"frequency_cm-1": 1646, "symmetry": "A1", "area_percent_of_strongest": "<1", "kinetic_energy_and_motion": "H 93%; bends H₂O groups"}, {"frequency_cm-1": 1648, "symmetry": "E", "area_percent_of_strongest": 3, "kinetic_energy_and_motion": "H 93%; bends H₂O groups"}, {"frequency_cm-1": 3492, "symmetry": "E", "area_percent_of_strongest": "<1", "kinetic_energy_and_motion": "H 96%; stretches O–H symmetrically"}, {"frequency_cm-1": 3503, "symmetry": "A1", "area_percent_of_strongest": 10, "kinetic_energy_and_motion": "H 96%; stretches O–H symmetrically"}, {"frequency_cm-1": 3516, "symmetry": "E", "area_percent_of_strongest": 30, "kinetic_energy_and_motion": "H 93%; stretches O–H antisymmetrically"}, {"frequency_cm-1": 3544, "symmetry": "E", "area_percent_of_strongest": 29, "kinetic_energy_and_motion": "H 96%; stretches O–H symmetrically"}, {"frequency_cm-1": 3577, "symmetry": "A1", "area_percent_of_strongest": 100, "kinetic_energy_and_motion": "H 96%; stretches O–H symmetrically"}, {"frequency_cm-1": 3592, "symmetry": "E", "area_percent_of_strongest": 18, "kinetic_energy_and_motion": "H 92%; stretches O–H antisymmetrically"}], "optical_modes_by_where_symmetry_allows_them": {"Raman": "9A1", "infrared": "11A2", "Raman and infrared": "20E"}, "mean_electronic_permittivity": 2.37}, "ground_state": {"method": "r²SCAN+rVV10", "program": "dft", "energy_above_hull_meV_per_atom": 0, "magnetic_order": "none"}, "notes_on_the_results": {"notes": ["In the vibration at 3577 cm⁻¹, with the largest move of an atom taken as 0.1 Å, the first-order changes of length include +0.07 to +0.10 Å for O–H (0.97 to 0.98 Å long).", "For the three strongest lines, the sites with at least 15% of the kinetic energy are: H1 (68%) and H2 (28%) in the A1 line at 3577 cm⁻¹; H2 (89%) in the E line at 3516 cm⁻¹; H1 (92%) in the E line at 3544 cm⁻¹. An element's sites are numbered in the structure's order.", "Polar modes are given at their transverse frequencies, with only the Raman area that is scattered within about 15 cm⁻¹ of those. Their longitudinal and oblique waves scatter at other frequencies, up to 3679 cm⁻¹, and are left out of the lines, the total and the shares."]}, "run_times": {"this_property": ["r²SCAN+rVV10 finite-difference Γ-point phonons with their ground state (21 atoms, 45 k-points): 60 s on 16 vCPUs (AMD EPYC).", "r²SCAN DFPT permittivity and Born charges with their ground state (21 atoms, 45 k-points, further k-points of its own for the field's response): 10 s on 16 vCPUs (AMD EPYC).", "r²SCAN DFPT Raman tensors and χ⁽²⁾ with their ground state (21 atoms, 16 k-points, 54-point k-mesh for the density and further k-points of its own for the field's response): 30 s on 16 vCPUs (AMD EPYC).", "Together these used 27 vCPU-minutes."]}}